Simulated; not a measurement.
{"formula": "ZnVO3", "space_group": "C2/c", "property": "band gap and magnetic moments under pressure", "method": {"name": "r²SCAN+U (U = 1 eV on V), from cells of slightly less and more volume with the shape and atoms relaxed, at 0 K", "program": "dft", "known_error": "In our tests of r²SCAN on nine mostly stiff crystals without moments, the gap's dE/d ln V was on average 1.0 eV from the measured one and its dE/dP 7 meV per GPa, though a soft crystal's error per GPa can be many times that, and those tests say nothing of a magnet's slopes."}, "notes": ["The remaining notes are on the crystal's structure and ground state.", "r²SCAN+U can choose the wrong magnetic order, or give one to a crystal that really has none.", "A U can give moments to a compound with one d electron that really has none, as it does the metal SrVO₃, and VO₂, whose ions really pair."], "caution": "Some of these results are doubtful; see the notes after them.", "structure": {"cell": {"a": 9.788, "b": 8.61, "c": 5.163, "beta": 97.43}, "sites": [["Zn", "8f", 0.1984, 0.0951, 0.3074], ["V", "4e", 0, 0.4028, 0.25], ["V", "4e", 0, 0.7772, 0.25], ["O", "8f", 0.1011, 0.256, 0.1014], ["O", "8f", 0.1015, 0.4165, 0.6102], ["O", "8f", 0.1309, 0.1016, 0.647]], "relaxed_in": "r²SCAN+U (U = 1 eV on V)", "starting_structure": "a calculated one from the Alexandria database"}, "values": {"gap_slope_with_pressure_meV_per_GPa": -10.0, "gap_slope_with_log_volume_eV": 1.74, "least_direct_gap_slope_with_log_volume_eV": 1.82, "log_moment_slope_with_log_volume": 0.36, "hydrostatic_bulk_modulus_GPa": 174}, "ground_state": {"method": "r²SCAN+U", "program": "dft", "energy_above_hull_meV_per_atom": 29, "band_gap_eV": 0.42, "magnetic_order": "ferromagnetic", "kind_of_order_is_decided_in_this_method": false}, "notes_on_the_results": {"notes": ["With 2% less and more volume (steps of 0.02 in ln V), and the shape and atoms relaxed, in the same magnetic order, the pressure changes by +3.62 and −3.35 GPa, which is a bulk modulus of 174 GPa. Each 1% of volume changes a by 0.40%, b by 0.33% and c by 0.30%, and the angles too.", "The r²SCAN+U gap changes by −34 meV when squeezed and by +35 meV when stretched, so dE/d ln V is 1.74 eV and dE/dP is −10.0 meV per GPa.", "The least direct gap changes by −36 meV when squeezed and by +36 meV when stretched, so its dE/d ln V is 1.82 eV and its dE/dP is −10.4 meV per GPa.", "The integral of the spin density's size, which is 0.24 μB per atom, changes by −0.70% when squeezed and by +0.73% when stretched, so d ln m/d ln V is 0.36. The net moment doesn't change.", "A small strain leads to a lower energy, so the structure may be unstable, and these results are for it with its symmetry kept.", "The remaining notes are on the crystal's structure and ground state.", "Another structure of this formula, one built by analogy with a form of MgVO₃, in space group Cmcm, lies 24 meV per atom below the crystal.", "The magnetic order is undecided, since the lowest states are too close to rank with confidence.", "The gap depends on the order: in r²SCAN+U and on the same k-points, another state, with opposed spins and no net moment, has a gap that is 0.09 eV wider."]}, "run_times": {"this_property": ["r²SCAN+U relaxation in a fixed cell, 7 runs (20 atoms, 180 k-points, spin-polarised): from 21 s (1 step) to 68 s (6 steps) on 16 vCPUs (AMD EPYC), summing to 5.3 min.", "r²SCAN+U single point with band energies, 3 runs (20 atoms, 180 k-points, spin-polarised): from 17 s (bands at 62 k-points) to 27 s (bands at 63 k-points) on 16 vCPUs (AMD EPYC), summing to 65 s.", "Together these used 1.7 vCPU-hours."]}}